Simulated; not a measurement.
{"formula": "C17H13NO3", "space_group": "P-1", "property": "relaxed structure and formation energy", "method": {"name": "r²SCAN+rVV10", "program": "dft", "known_error": "On molecular and organic crystals with hydrogen in our tests, none with a Hubbard U, it put 14 formation energies 0.1 eV per atom below their measured enthalpies, and made volumes 5% too small, on average. Its competing phases and elements may have used any of our builds. Put on one zero, their energies agreed within 0.13 meV per atom in nine of ten, but about one magnetic run in fifty ended in another state."}, "notes": ["The hull is built from a list of measured and predicted phases of these elements, in the same method. Most of those were relaxed by a learned potential and then loosely by DFT, which in a few left the potential's cell as it was.", "The formation energy leaves out zero-point energy, which matters with so much hydrogen.", "The cohesive energy is relative to free atoms, and not to free molecules.", "An organic compound can lie far above the hull and still keep, since its bonds change only over high barriers.", "The groups are judged by their atoms' distances, and leave out bonds to metals.", "A label such as C1 counts that element's sites, in the structure's order.", "The formation energy is relative to graphite, H₂ molecules, O₂ molecules and N₂ molecules.", "Our list of phases has no other structure of this formula, so none was compared.", "In a crystal of molecules, the gap in r²SCAN+rVV10 was typically 35 to 45% narrower than by G₀W₀ in our tests."], "values": {"formation_energy_eV_per_atom": -0.141, "energy_above_hull_meV_per_atom": 225, "cohesive_energy_eV_per_atom": 5.28, "band_gap_eV": 2.59, "gap_is_direct": false, "least_direct_gap_eV": 2.62, "density_g_per_cm3": 1.47, "volume_Å3_per_atom": 9.3, "magnetic_order": "none", "covalent_groups_of_non_metals_per_formula_unit": {"C17H13NO3": 1}, "dimensions_of_bonding": 0, "is_polar": false, "nearest_neighbours_Å": {"C–H": 1.08, "C–O": 1.23, "C–C": 1.35, "C–N": 1.36}, "neighbours": {"C1, C2, C4, C5, C6, C10, C11, C14, C16 and C17": "1 H at 1.08 to 1.09 Å and 2 C at 1.35 to 1.44 Å (C–C–C 119 to 122°)", "C3, C9 and C12": "1 O at 1.24 to 1.36 Å and 2 C at 1.35 to 1.50 Å", "C7": "1 O at 1.23 Å, 1 N at 1.36 Å and 1 C at 1.50 Å", "C8": "2 C at 1.39 Å and 1 N at 1.43 Å", "C13": "3 C (2 at 1.40 and 1 at 1.47 Å)", "C15": "3 H at 1.09 Å and 1 N at 1.46 Å", "H1, H2, H3, H4, H5, H6, H7, H8, H9, H10, H11, H12 and H13": "1 C at 1.08 to 1.09 Å", "O1": "2 C at 1.34 and 1.36 Å (119° apart)", "O2 and O3": "1 C at 1.23 to 1.24 Å", "N": "3 C (1 at 1.36, 1 at 1.43 and 1 at 1.46 Å)"}, "lowest_mixture_of_other_formulas": [{"formula": "C", "share_of_atoms": 0.471}, {"formula": "NH3·H2O", "space_group": "Pbca", "share_of_atoms": 0.206, "formation_energy_eV_per_atom": -0.675}, {"formula": "H2O", "space_group": "R-3", "share_of_atoms": 0.176, "formation_energy_eV_per_atom": -1.067, "structure_is_from": "the Materials Project"}, {"formula": "CH4", "space_group": "I-43m", "share_of_atoms": 0.147, "formation_energy_eV_per_atom": -0.258, "structure_is_from": "the Materials Project"}], "energy_above_that_mixture_meV_per_atom": 225}, "structure": {"cell": {"a": 7.336, "b": 9.205, "c": 10.309, "alpha": 89.23, "beta": 72.17, "gamma": 73.19}, "sites": [["C", "2i", 0.0002, 0.1632, 0.1304], ["C", "2i", 0.0148, 0.0266, 0.7063], ["C", "2i", 0.0165, 0.4935, 0.7786], ["C", "2i", 0.0918, 0.9402, 0.7998], ["C", "2i", 0.1414, 0.3522, 0.7748], ["C", "2i", 0.1586, 0.9866, 0.3146], ["C", "2i", 0.166, 0.4403, 0.0998], ["C", "2i", 0.1705, 0.1787, 0.1549], ["C", "2i", 0.1829, 0.5209, 0.5514], ["C", "2i", 0.1909, 0.616, 0.4452], ["C", "2i", 0.2526, 0.0882, 0.2443], ["C", "2i", 0.306, 0.2822, 0.6533], ["C", "2i", 0.3186, 0.3754, 0.5362], ["C", "2i", 0.3374, 0.5637, 0.3207], ["C", "2i", 0.4622, 0.2326, 0.9884], ["C", "2i", 0.4655, 0.325, 0.4088], ["C", "2i", 0.4749, 0.4176, 0.3019], ["H", "2i", 0.0618, 0.7658, 0.94], ["H", "2i", 0.0922, 0.1027, 0.6495], ["H", "2i", 0.0827, 0.7283, 0.4637], ["H", "2i", 0.1146, 0.2894, 0.8644], ["H", "2i", 0.2248, 0.9535, 0.8174], ["H", "2i", 0.2229, 0.9194, 0.3857], ["H", "2i", 0.3458, 0.6365, 0.2371], ["H", "2i", 0.386, 0.0995, 0.2624], ["H", "2i", 0.41, 0.6197, 0.7964], ["H", "2i", 0.4285, 0.7876, 0.6016], ["H", "2i", 0.4545, 0.2046, 0.8877], ["H", "2i", 0.4552, 0.8707, 0.9771], ["H", "2i", 0.4611, 0.681, 0.0189], ["O", "2i", 0.0347, 0.5787, 0.6715], ["O", "2i", 0.2301, 0.528, 0.0198], ["O", "2i", 0.4237, 0.154, 0.6486], ["N", "2i", 0.2618, 0.2889, 0.0883]], "relaxed_in": "r²SCAN+rVV10", "before_relaxation": {"source": "a measured one from the Crystallography Open Database", "space_group": "P-1", "cell": {"a": 7.472, "b": 9.365, "c": 10.54, "alpha": 88.28, "beta": 71.17, "gamma": 72.42}, "sites": [["C", "2i", 0.0065, 0.1675, 0.1312], ["C", "2i", 0.0078, 0.0241, 0.7118], ["C", "2i", 0.0165, 0.4915, 0.7759], ["C", "2i", 0.0823, 0.937, 0.8026], ["C", "2i", 0.1409, 0.3533, 0.7723], ["C", "2i", 0.1591, 0.9902, 0.3114], ["C", "2i", 0.1662, 0.4424, 0.1031], ["C", "2i", 0.1702, 0.1832, 0.1576], ["C", "2i", 0.1831, 0.5199, 0.5509], ["C", "2i", 0.1903, 0.6144, 0.446], ["C", "2i", 0.2487, 0.0936, 0.2457], ["C", "2i", 0.3061, 0.2841, 0.6517], ["C", "2i", 0.319, 0.3771, 0.5362], ["C", "2i", 0.3366, 0.5632, 0.3237], ["C", "2i", 0.4594, 0.2365, 0.9896], ["C", "2i", 0.4663, 0.3281, 0.4102], ["C", "2i", 0.4751, 0.4197, 0.3051], ["H", "2i", 0.0443, 0.7727, 0.9313], ["H", "2i", 0.0706, 0.0937, 0.6653], ["H", "2i", 0.0965, 0.7119, 0.4585], ["H", "2i", 0.1208, 0.2992, 0.8507], ["H", "2i", 0.1946, 0.9486, 0.8198], ["H", "2i", 0.2118, 0.929, 0.3724], ["H", "2i", 0.3435, 0.6261, 0.251], ["H", "2i", 0.3633, 0.1031, 0.261], ["H", "2i", 0.425, 0.6144, 0.7798], ["H", "2i", 0.4392, 0.769, 0.6027], ["H", "2i", 0.4455, 0.2174, 0.9029], ["H", "2i", 0.4645, 0.8572, 0.9835], ["H", "2i", 0.4708, 0.6886, 0.0186], ["O", "2i", 0.0327, 0.5776, 0.6698], ["O", "2i", 0.2285, 0.5292, 0.024], ["O", "2i", 0.4227, 0.1576, 0.6468], ["N", "2i", 0.2612, 0.293, 0.0917]]}}, "measured": ["Measured at 120 K: a = 7.472 Å, b = 9.365 Å, c = 10.540 Å, α = 88.28°, β = 71.17° and γ = 72.42° (Gomes et al., Acta Crystallographica B, 2013; COD 2105464). The relaxed volume is 4.7% smaller. In the measured cell, the relaxed fractional coordinates put every atom but H within 0.09 Å of its measured place, and every H within 0.24 Å. A measured place of H is often rough, above all where it was found with X-rays, which hardly see H and put it too near the atom that it is bonded to."], "notes_on_the_results": {"notes": ["DFT reaches this structure both by itself and after a learned potential has taken the relaxation's first steps. No distortion of lower symmetry was looked for, except any that an order of spins or orbitals brings, so the crystal may be unstable against one.", "The strongest bonds, judged by their lengths, form separate C₁₇H₁₃O₃N groups, and the shortest contact between those is H–H at 2.18 Å. Between atoms other than H it is C–O at 3.10 Å.", "No moments survive from a start with parallel spins.", "The band gap is indirect, from the zone-boundary point k = (0.5, 0.5, 0.5) to the zone-boundary point k = (0.5, 0.5, 0). The least direct gap lies at a point near k = (0.5, 0.21, 0). Here k is in the reciprocal axes of the conventional cell."]}, "run_times": {"relaxation_and_ground_state": ["The learned potential PET-MAD, first guess at the structure, which DFT may not use (68 atoms): 59 s on 4 vCPUs (AMD EPYC).", "r²SCAN+rVV10 single point, 2 runs (68 atoms, 18 k-points, spin-polarised): 31 to 32 s each on 16 vCPUs (Intel Xeon).", "r²SCAN+rVV10 relaxation, 4 runs (68 atoms): from 22 s (18 k-points, 2 steps) to 49 s (18 k-points, 13 steps) on 16 vCPUs (Intel Xeon), summing to 2.6 min.", "r²SCAN+rVV10 single point with band energies, 2 runs (68 atoms, 18 k-points): 21 s (bands at 45 k-points) and 55 s (bands at 78 k-points) on 16 vCPUs (Intel Xeon).", "Together these used 82 vCPU-minutes."]}}